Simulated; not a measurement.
{"material": "amorphous SiO₂/largely crystalline HfO₂ with an oxide layer of 75% Ce and 25% Ta", "family": "dipole layers between amorphous silica and largely crystalline hafnia", "design": {"dopant": "Ce", "codopant": "Ta", "share": 25}, "added_cations_1e14_per_cm2": {"Ce": 5.44, "Ta": 1.81}, "method": "Learned potentials made this structure. NEP89 quenched the two films, and PET-MAD relaxed them, and then, with every mass set to 25 u, melted the middle of the stack at 5000 K, held it at 3200 K for 4.5 ps, cooled it to 1400 K in 9 ps and then to 100 K, and relaxed it. r²SCAN at 500 eV (PAW, Γ point, dipole correction) then relaxed it for up to 12 steps, towards 0.12 eV/Å. Atoms tagged 0 stayed where the potentials put them, and those tagged 2 moved as one body. The undoped stacks' and crystalline oxides' values were calculated beforehand in the DFT code, with the same PAW files. A threshold shift is the vacuum step of a blank, which is the same stack with a layer of HfO₂, less this stack's.", "check_against_measurements": "This method missed its check: for six elements, differences between mean shifts were 0.32 V off, where 0.25 was allowed and predicting no change gives 0.44. That supports a large change's direction, and not its size. The other quantities are unchecked. No measured shift was compared for Ce.", "limits": "There is no silicon channel, gate metal or fixed charge, and the layer was put at the interface by hand. The potentials have no explicit long-range electrostatics. PET-MAD's energies favour large dipoles more than r²SCAN's do, so it probably exaggerates differences between layers. The slab's free faces can set its gap. The melt's height is fixed by an assumed volume for each oxide, which the added thickness mostly repeats.", "note": "This is one small glass. Its step scatters from glass to glass by 0.6 to 1.2 V, depending on the layer, so only the mean of many is a prediction. A state's shares are as the DFT code divides it among the atoms, and another division would give other shares.", "zero_of_the_shifts": "The blank only adds HfO₂ to HfO₂, which should shift nothing, yet its vacuum step lies 0.26 ± 0.05 V from that of the stack with no layer, for an unknown cause. So the zero of these shifts is unsure by about that much, and those from the blank were mostly more negative than the measured ones.", "threshold_shift_of_all_cells_V": {"mean": -0.373, "standard_error": 0.055, "cells": 120, "mean_from_the_stack_with_no_layer": -0.098}, "r2SCAN": {"vacuum_step_hafnia_less_silica_eV": -1.112, "slab_gap_eV": 0.967, "highest_filled_state_shares": {"Si": 0.0, "O": 0.95, "Hf": 0.05, "Ce": 0.01, "Ta": 0.0}, "lowest_empty_state_shares": {"Si": 0.0, "O": 0.03, "Hf": 0.0, "Ce": 0.97, "Ta": 0.0}, "threshold_shift_V": -0.306, "largest_force_left_eV_per_angstrom": 0.301, "dopants": {"Ce": {"effective_coordination_number": 5.46, "oxygen_bond_angstrom": 2.257, "share_of_its_oxygens_on_Si": 0.28, "share_of_its_oxygens_on_Hf": 0.69}, "Ta": {"effective_coordination_number": 4.61, "oxygen_bond_angstrom": 1.908, "share_of_its_oxygens_on_Si": 0.5, "share_of_its_oxygens_on_Hf": 0.3}}, "Si_O_Si_bridges": 41, "oxygens_on_one_Si": 15, "O_O_bonds": 0}, "structure_from_the_learned_potentials": {"cell_angstrom": [10.5, 10.5, 30.0], "elements": "Si O O Si Si Si Si O O Si Si O Si O O O O O O Si O O Si O O O O Si O Si O Si O O O O O O Si O O O Si O Si O Si Si O Si O Si Si O O Si O O O O O O O Si O Si O O O O O O O O O Hf Hf Hf O O O Hf O Hf O Hf O Hf Hf Hf O O O Hf O O Hf Hf O O Hf Hf O O O Hf O O Hf O O Hf O O O O O Hf Hf O O Hf O O Hf O O Hf Hf O O O O O O O O O O O Hf O O O O O Ce O O O Ce Ta O O O O O O O O Ce Ta Ce O O Ce O O Ce", "tags": "0001100000110101011101100110010111110111010011111000110111100100101010101212122222122221221121121121212111221112112121221122122221112112112111221111111111111111111111111", "positions_angstrom": [[0.76, 0.581, 6.06], [4.452, 4.374, 8.226], [8.65, 3.185, 6.949], [4.119, 3.579, 12.24], [9.555, 4.621, 10.718], [4.683, 7.5, 6.759], [5.706, 1.906, 6.152], [0.191, 9.733, 6.767], [2.17, 0.05, 5.407], [8.631, 1.666, 6.36], [6.319, 7.043, 10.77], [4.774, 6.817, 10.371], [9.533, 9.768, 7.909], [9.908, 5.934, 14.942], [4.379, 6.017, 6.146], [0.141, 3.614, 11.429], [1.183, 1.844, 6.985], [2.356, 10.144, 13.268], [8.087, 4.153, 11.158], [8.112, 0.41, 12.517], [5.341, 3.475, 5.888], [5.511, 10.158, 9.627], [7.007, 4.512, 12.292], [3.704, 10.429, 7.662], [3.813, 7.754, 8.115], [2.742, 7.672, 12.781], [10.151, 6.033, 11.225], [9.352, 4.511, 7.553], [2.787, 3.875, 6.249], [10.473, 2.204, 12.212], [4.206, 8.718, 5.769], [7.68, 7.758, 19.015], [10.224, 9.861, 9.367], [5.716, 3.549, 12.087], [6.716, 0.59, 11.724], [6.564, 8.532, 11.314], [7.197, 1.58, 5.61], [4.376, 9.802, 12.1], [3.57, 3.404, 9.289], [6.622, 6.056, 12.002], [8.646, 0.603, 7.602], [2.271, 6.44, 9.936], [1.56, 3.396, 7.196], [2.054, 3.38, 8.742], [3.483, 7.483, 9.65], [3.479, 4.017, 10.787], [7.72, 9.763, 15.465], [2.793, 9.137, 11.944], [3.105, 8.89, 10.305], [7.62, 7.162, 7.908], [9.89, 1.242, 5.367], [4.726, 0.668, 8.692], [5.716, 9.908, 11.234], [3.51, 2.204, 12.826], [8.622, 8.436, 7.905], [10.491, 10.011, 10.955], [7.221, 6.784, 9.438], [3.998, 1.852, 9.568], [0.54, 1.029, 11.254], [9.582, 4.357, 9.149], [0.354, 4.46, 6.918], [1.064, 8.987, 11.559], [4.675, 0.869, 5.433], [4.265, 4.461, 6.602], [9.088, 9.862, 11.766], [3.661, 10.243, 6.037], [0.855, 2.446, 13.537], [8.454, 5.859, 7.324], [6.17, 9.516, 15.924], [5.608, 1.663, 7.769], [8.93, 1.826, 12.609], [6.298, 7.531, 7.021], [0.85, 0.271, 15.14], [6.606, 1.612, 24.631], [0.5, 8.302, 16.819], [5.167, 1.611, 23.105], [0.616, 8.596, 18.905], [10.423, 5.106, 23.101], [6.28, 10.36, 22.818], [9.05, 5.105, 24.569], [3.754, 6.866, 22.626], [10.418, 1.61, 23.102], [7.302, 3.738, 19.484], [5.165, 8.612, 23.111], [3.752, 10.364, 22.623], [7.753, 10.359, 24.203], [9.012, 3.35, 22.618], [1.114, 1.548, 19.381], [7.756, 6.858, 24.203], [7.756, 3.355, 24.201], [8.419, 0.397, 16.396], [3.543, 4.833, 13.099], [3.794, 8.616, 24.583], [3.912, 5.105, 15.142], [10.092, 4.906, 20.839], [9.006, 6.86, 22.619], [3.553, 3.457, 20.574], [3.839, 10.482, 20.414], [1.354, 8.611, 24.63], [7.012, 7.584, 17.505], [2.503, 6.86, 24.208], [8.927, 3.233, 20.494], [6.289, 3.359, 22.81], [6.362, 2.384, 17.225], [4.101, 4.74, 17.124], [0.61, 4.557, 15.666], [1.039, 3.358, 22.81], [6.611, 5.106, 24.631], [6.202, 1.826, 19.201], [0.172, 5.376, 17.389], [1.604, 6.911, 19.213], [2.505, 3.358, 24.204], [4.792, 3.273, 19.01], [10.202, 3.06, 18.965], [1.032, 6.86, 22.817], [3.63, 1.037, 15.449], [1.03, 10.361, 22.817], [8.99, 10.302, 20.51], [2.501, 10.362, 24.207], [9.046, 8.61, 24.573], [4.78, 0.471, 18.697], [9.005, 6.77, 16.533], [3.796, 1.611, 24.579], [3.761, 3.357, 22.622], [0.865, 4.937, 19.297], [6.281, 6.861, 22.82], [1.359, 5.108, 24.63], [10.417, 8.611, 23.103], [5.172, 5.108, 23.106], [9.252, 7.502, 18.564], [2.144, 9.823, 19.503], [10.317, 8.804, 20.822], [9.002, 10.361, 22.616], [4.67, 8.695, 20.953], [2.414, 3.43, 15.453], [6.606, 8.61, 24.633], [2.338, 5.068, 20.756], [7.706, 5.143, 16.74], [1.353, 1.614, 24.632], [7.054, 6.513, 19.805], [10.308, 1.07, 16.58], [10.237, 1.53, 21.008], [3.799, 5.109, 24.575], [9.046, 1.605, 24.576], [2.064, 6.072, 15.102], [5.152, 6.717, 15.449], [3.763, 2.499, 17.022], [5.078, 1.654, 20.999], [8.556, 8.384, 15.433], [1.626, 1.361, 17.465], [1.711, 5.962, 11.868], [2.386, 1.318, 14.116], [4.879, 5.128, 20.879], [7.795, 1.423, 20.335], [3.377, 8.721, 16.163], [5.259, 3.553, 15.079], [7.627, 4.302, 13.756], [10.12, 0.092, 18.709], [2.192, 3.382, 18.938], [9.865, 2.9, 15.933], [7.352, 3.231, 15.536], [5.085, 8.107, 16.637], [6.083, 5.207, 18.402], [7.699, 10.467, 13.999], [7.534, 9.198, 19.709], [1.601, 8.368, 15.06], [2.562, 1.613, 20.747], [4.591, 7.266, 18.312], [3.61, 6.888, 20.345]]}, "structure_after_r2SCAN": {"cell_angstrom": [10.5, 10.5, 30.0], "elements": "Si O O Si Si Si Si O O Si Si O Si O O O O O O Si O O Si O O O O Si O Si O Si O O O O O O Si O O O Si O Si O Si Si O Si O Si Si O O Si O O O O O O O Si O Si O O O O O O O O O Hf Hf Hf O O O Hf O Hf O Hf O Hf Hf Hf O O O Hf O O Hf Hf O O Hf Hf O O O Hf O O Hf O O Hf O O O O O Hf Hf O O Hf O O Hf O O Hf Hf O O O O O O O O O O O Hf O O O O O Ce O O O Ce Ta O O O O O O O O Ce Ta Ce O O Ce O O Ce", "tags": "0001100000110101011101100110010111110111010011111000110111100100101010101212122222122221221121121121212111221112112121221122122221112112112111221111111111111111111111111", "positions_angstrom": [[0.76, 0.581, 6.06], [4.452, 4.374, 8.226], [8.65, 3.185, 6.949], [4.09, 3.67, 12.301], [9.497, 4.729, 10.7], [4.683, 7.5, 6.759], [5.706, 1.906, 6.152], [0.191, 9.733, 6.767], [2.17, 0.05, 5.407], [8.631, 1.666, 6.36], [6.339, 7.087, 10.788], [4.804, 6.8, 10.379], [9.533, 9.768, 7.909], [9.638, 6.007, 15.17], [4.379, 6.017, 6.146], [0.072, 3.806, 11.558], [1.183, 1.844, 6.985], [2.573, 9.954, 13.55], [8.055, 4.243, 11.201], [8.148, 0.463, 12.551], [5.341, 3.475, 5.888], [5.549, 10.19, 9.624], [7.008, 4.612, 12.376], [3.704, 10.429, 7.662], [3.813, 7.754, 8.115], [2.689, 7.604, 12.583], [10.133, 6.156, 11.114], [9.352, 4.511, 7.553], [2.787, 3.875, 6.249], [10.457, 2.324, 12.222], [4.206, 8.718, 5.769], [7.625, 8.193, 19.183], [10.252, 9.873, 9.351], [5.682, 3.705, 12.162], [6.749, 0.648, 11.75], [6.553, 8.584, 11.328], [7.197, 1.58, 5.61], [4.364, 9.907, 12.049], [3.57, 3.415, 9.301], [6.667, 6.164, 12.069], [8.646, 0.603, 7.602], [2.298, 6.406, 9.867], [1.56, 3.396, 7.196], [2.054, 3.38, 8.742], [3.517, 7.461, 9.647], [3.457, 4.05, 10.815], [7.749, 9.946, 15.538], [2.838, 9.144, 11.937], [3.128, 8.854, 10.302], [7.62, 7.162, 7.908], [9.89, 1.242, 5.367], [4.726, 0.668, 8.692], [5.746, 9.977, 11.23], [3.585, 2.219, 12.796], [8.622, 8.436, 7.905], [10.514, 10.22, 10.898], [7.238, 6.81, 9.455], [4.002, 1.863, 9.575], [0.402, 1.3, 11.053], [9.582, 4.357, 9.149], [0.354, 4.46, 6.918], [1.195, 9.426, 11.616], [4.675, 0.869, 5.433], [4.265, 4.461, 6.602], [9.148, 9.973, 11.751], [3.661, 10.243, 6.037], [1.003, 2.44, 13.443], [8.454, 5.859, 7.324], [6.189, 9.768, 16.018], [5.608, 1.663, 7.769], [8.963, 1.882, 12.726], [6.298, 7.531, 7.021], [0.904, 0.508, 15.115], [6.397, 2.198, 24.866], [0.512, 9.467, 17.13], [4.959, 2.196, 23.341], [0.458, 9.131, 19.185], [10.215, 5.692, 23.336], [6.072, 10.945, 23.054], [8.842, 5.691, 24.805], [3.546, 7.452, 22.861], [10.209, 2.196, 23.338], [7.025, 4.21, 19.75], [4.957, 9.198, 23.346], [3.544, 10.95, 22.858], [7.545, 10.945, 24.439], [8.804, 3.936, 22.853], [0.798, 2.319, 19.516], [7.547, 7.444, 24.439], [7.548, 3.941, 24.437], [8.438, 0.677, 16.341], [3.421, 4.864, 13.203], [3.586, 9.202, 24.818], [3.762, 5.423, 15.262], [9.83, 5.492, 21.118], [8.798, 7.446, 22.854], [3.294, 4.05, 20.793], [3.626, 11.01, 20.677], [1.145, 9.197, 24.866], [6.891, 7.885, 17.699], [2.295, 7.446, 24.443], [8.665, 3.808, 20.778], [6.08, 3.945, 23.045], [6.138, 2.673, 17.451], [4.117, 5.13, 17.226], [0.454, 4.828, 15.988], [0.831, 3.944, 23.046], [6.403, 5.692, 24.866], [5.971, 2.345, 19.488], [-0.064, 5.849, 17.588], [1.416, 7.398, 19.266], [2.296, 3.944, 24.44], [4.521, 3.762, 19.222], [9.896, 3.747, 19.212], [0.824, 7.446, 23.053], [3.504, 1.468, 15.52], [0.822, 10.947, 23.052], [8.815, 10.864, 20.743], [2.292, 10.947, 24.442], [8.838, 9.196, 24.809], [4.539, 0.995, 18.953], [8.746, 6.892, 16.756], [3.588, 2.197, 24.815], [3.553, 3.943, 22.857], [0.596, 5.568, 19.586], [6.072, 7.447, 23.055], [1.151, 5.694, 24.866], [10.209, 9.197, 23.338], [4.964, 5.694, 23.342], [9.18, 7.898, 18.682], [2.19, 9.822, 19.948], [10.114, 9.353, 21.059], [8.794, 10.947, 22.852], [4.57, 9.267, 21.2], [2.325, 3.986, 15.763], [6.398, 9.195, 24.869], [2.081, 5.673, 21.015], [7.427, 5.383, 16.969], [1.145, 2.2, 24.867], [7.009, 6.991, 20.042], [10.382, 1.108, 16.704], [10.02, 2.141, 21.221], [3.591, 5.695, 24.811], [8.838, 2.191, 24.812], [1.924, 6.531, 15.365], [4.967, 7.102, 15.597], [3.666, 2.88, 17.213], [4.843, 2.238, 21.248], [8.614, 8.587, 15.682], [1.557, 1.776, 17.72], [1.702, 5.902, 11.763], [2.462, 1.277, 14.048], [4.624, 5.722, 20.991], [7.574, 1.938, 20.601], [3.313, 9.167, 16.403], [5.164, 3.901, 15.224], [7.595, 4.355, 13.846], [10.02, 0.66, 18.984], [1.917, 4.051, 19.119], [9.957, 3.063, 16.21], [7.193, 3.508, 15.762], [5.004, 8.473, 16.802], [5.812, 5.714, 18.724], [7.735, 10.391, 13.986], [7.503, 9.686, 19.769], [1.524, 8.715, 15.378], [2.303, 2.143, 20.806], [4.465, 7.68, 18.514], [3.332, 7.571, 20.572]]}, "run_times": ["melt and quench of 2 cells with the learned potential PET-MAD, 64 runs (169 atoms): 2,068 to 5,326 s each on 4 vCPUs (AMD EPYC, Intel Xeon).", "r²SCAN relaxation, 127 runs (169 atoms): 461 to 5,617 s each on 16 vCPUs (AMD EPYC, Intel Xeon).", "HSE06 single point, 4 runs (169 atoms): 771 to 1,297 s each on 16 vCPUs (AMD EPYC, Intel Xeon)."]}